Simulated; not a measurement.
{"formula": "Cs3Tl3PbBr8", "space_group": "R-3m", "property": "effective masses", "method": {"name": "r²SCAN+rVV10 without spin–orbit coupling or phonons, as the bare bands' conductivity masses, averaged over each edge's carriers at 300 K", "program": "The DFT code and BoltzTraP2 26.3.1", "known_error": "Without spin–orbit coupling, masses in compounds of Tl, Pb, Bi, Po or At can be far off, and in our tests on two lead chalcogenides were about four times the measured ones or more."}, "notes": ["A carrier's mass is the harmonic mean over directions.", "The distance to the next band is the least at one k-point, among the states within 0.1 eV of the edge.", "Spin–orbit coupling on its heavy atoms can change the masses markedly.", "Coordinates of k are in the reciprocal axes of the conventional cell.", "The remaining notes are on the crystal's structure and ground state.", "Without spin–orbit coupling, the gap in r²SCAN+rVV10 of a halide of Tl or Pb is typically about 10% too narrow.", "With spin–orbit coupling a gap in r²SCAN+rVV10 is usually too narrow, so it needn't be nearer the real one than the gap without."], "structure": {"cell": {"a": 9.449, "c": 25.011}, "sites": [["Cs", "9d", 0.5, 0, 0.5], ["Tl", "9e", 0.5, 0, 0], ["Pb", "3a", 0, 0, 0], ["Br", "6c", 0, 0, 0.2578], ["Br", "18h", 0.1529, 0.8471, 0.0698]], "relaxed_in": "r²SCAN+rVV10", "starting_structure": "a calculated one from the Alexandria database"}, "values": {"electron_mass_mₑ": 0.53, "electron_masses_by_direction_mₑ": {"in the ab plane": 0.42, "along c": 1.1}, "electron_density_of_states_mass_mₑ": 0.56, "effective_density_of_conduction_states_at_300_K_per_cm3": 1.1e+19, "conduction_bottom_at": "zone-boundary point k = (0, 0, 1.5)", "distance_to_the_next_conduction_band_eV": 0.64, "hole_mass_mₑ": 2.4, "hole_masses_by_direction_mₑ": {"in the ab plane": 2.1, "along c": 3.4}, "hole_density_of_states_mass_mₑ": 4.5, "effective_density_of_valence_states_at_300_K_per_cm3": 2.4e+20, "valence_top_at": "zone-boundary point k = (0.5, 0, 0.5)", "distance_to_the_next_valence_band_eV": 0.01}, "ground_state": {"method": "r²SCAN+rVV10", "program": "dft", "energy_above_hull_meV_per_atom": 57, "magnetic_order": "none"}, "run_times": {"this_property": ["r²SCAN+rVV10 single point with band energies, 5 runs (15 atoms, 16 k-points): from 15 s (bands at 16 k-points) to 67 s (bands at 320 k-points) on 16 vCPUs (Intel Xeon), summing to 2.9 min.", "BoltzTraP2, band interpolation and Boltzmann transport (15 atoms, 5 bands, 214 irreducible k-points): 2 s on 4 vCPUs (AMD EPYC).", "Together these used 46 vCPU-minutes."]}}